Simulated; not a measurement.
{"formula": "Ti3AlC4", "space_group": "Pm-3m", "property": "electron–phonon coupling and superconductivity", "method": {"name": "Harmonic phonons and their coupling to the electrons by linear response in r²SCAN, without spin–orbit coupling, and then the isotropic Eliashberg equations, with an assumed μ* of 0.13, the conventional value (arXiv:cond-mat/9604124), which we take at the phonons' root mean square energy", "program": "dft", "known_error": "In our tests on 39 superconductors it gave 0.3 to 5.5 times the measured transition temperature, and typically 1.3 times, on 20 its λ was typically 1.5 times the value inferred from experiment, and a few metals that hardly superconduct, or don't, got transitions of up to 12 K."}, "notes": ["The mesh of phonons stands for a supercell 13 Å wide. The electrons' smearing of 0.4 eV, with which the phonons were calculated, can hide a weak charge-density wave.", "Our own script gets the gap at 0 K, which is Δ and not 2Δ, from the isotropic transition by Mitrović's fit, the coherence length from that gap, and the penetration depth from λ and the plasma energy, as means over directions for a crystal without defects."], "caution": "Some of these results are doubtful; see the notes after them.", "values": {"electron_phonon_coupling_lambda": 0.42, "lambda_by_the_element_that_moves": {"Ti": 0.18, "Al": 0.1, "C": 0.15}, "three_lowest_branches_share_of_lambda_percent": 16, "most_strongly_coupled_share_of_the_zone_that_gives_half_of_lambda_percent": 45, "superconducting_temperature_K": 1.1, "superconducting_temperature_at_other_mu_star_K": {"0.10": 2.3, "0.16": 0.38}, "superconducting_temperature_anisotropic_K": 1.1, "superconducting_temperature_by_mcmillans_formula_K": 1.2, "superconducting_temperature_by_allen_and_dynes_formula_K": 1.2, "superconducting_gap_meV": 0.16, "gap_spread_percent": 27, "london_penetration_depth_nm": 50, "coherence_length_nm": 460, "sommerfeld_coefficient_with_phonon_enhancement_mJ_per_K2_per_mol_of_formula_units": 9.0, "states_of_both_spins_at_fermi_level_per_eV_per_atom": 0.34, "plasma_energy_eV": 4.7, "root_mean_square_fermi_speed_1e6_m_per_s": 0.51, "coupling_weighted_logarithmic_mean_phonon_energy_meV": 41, "coupling_weighted_root_mean_square_phonon_energy_meV": 48, "lambda_times_mean_square_phonon_energy_meV2": 980, "phonon_energy_below_which_half_of_lambda_lies_meV": 37, "highest_phonon_energy_meV": 90}, "structure": {"cell": {"a": 4.314}, "sites": [["Ti", "3c", 0, 0.5, 0.5], ["Al", "1a", 0, 0, 0], ["C", "1b", 0.5, 0.5, 0.5], ["C", "3d", 0.5, 0, 0]], "relaxed_in": "r²SCAN", "starting_structure": "an ordered model of a disordered alloy, made by putting other elements into a structure from the Materials Project or the Crystallography Open Database and relaxing it with the learned potential PET-OMat"}, "ground_state": {"method": "r²SCAN", "program": "dft", "energy_above_hull_meV_per_atom": 233, "magnetic_order": "none"}, "notes_on_the_results": {"notes": ["The anisotropic transition temperature is from equations that let the gap vary over the Fermi surface, and follow the density of states away from the Fermi level. At a quarter of that temperature, the middle 90% of the states at the Fermi level have gaps of 0.15 to 0.20 meV, a spread of 27% of their mean.", "With an eighth of the points on the mesh for the Fermi surface, λ comes out 3% lower, and the transition 0.2 K lower. The full mesh's density of states is within 3% of the converged one. The phonons' own mesh wasn't refined. The phonons were calculated directly at none of the wavevectors that would double the primitive cell, so an instability there could be missed."]}, "run_times": {"this_property": ["r²SCAN single point, 2 runs (8 atoms): 4 s (108 k-points) and 4 s (1,024 k-points) on 4 vCPUs (AMD EPYC).", "r²SCAN relaxation (8 atoms, 500 k-points, 4 steps): 4 s on 4 vCPUs (AMD EPYC).", "r²SCAN DFPT electron–phonon coupling with its ground state, Boltzmann resistivity and Eliashberg equations (8 atoms, 9×9×9 k-mesh, 3×3×3 q-mesh, 20×20×20 fine k- and q-mesh): 29 min on 16 vCPUs (AMD EPYC).", "Together these used 7.9 vCPU-hours."]}}